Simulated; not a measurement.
{"formula": "YFeTeO6", "space_group": "P-31c", "property": "lattice thermal conductivity", "of": {"temperature_K": 600}, "method": {"name": "the phonons' Boltzmann equation with three-phonon, four-phonon and isotope scattering but none by spins, and wave-like tunnelling between branches, on forces from r²SCAN+U", "program": "The DFT code, phono3py 4.13 and FourPhonon 1.3, with our own scripts for the force constants", "known_error": "In our test of r²SCAN near 300 K on 44 crystals that are bonded in three dimensions, it lay typically 13% above single crystals' measured values and 50% above polycrystals', and one in ten was off by a factor of 2. None of those was a metal or a magnet, or held hydrogen."}, "notes": ["The crystal is taken as perfectly ordered, and any mixing of its elements on one kind of site, as in a solid solution, would usually lower the conductivity, and greatly if their masses differ widely.", "The conductivity is a mean over directions, for the perfect lattice as it is at 0 K, whether or not that survives to this temperature.", "The force constants were fitted to the forces in 40 randomly displaced supercells, with Born charges found by perturbation theory with PBEsol+U, on the crystal as relaxed in that, with a U of 3.5 eV on Fe.", "The strongest bonds set the cubic forces' share, which says little of a loosely held atom.", "The carriers' medians are weighted by the heat that each mode carries, and that of the free path needn't be the product of the other two. These medians follow whichever modes still carry the heat, so more scattering can raise them.", "Branches are counted from the lowest at each wavevector.", "The phonons' mesh has 405 wavevectors, and a listed mode's share of the heat is that of all its equivalent wavevectors together. The modes nearest Γ also stand for the longer waves that the mesh misses, so their shares, and those of the lowest frequencies, depend on the mesh.", "Tunnelling between branches is in the conductivity, and is left out of the shares of the heat and of the medians.", "The heat capacity and the diffusivity too are the vibrations' alone.", "Wavevectors q are in the reciprocal axes of the conventional cell.", "The values leave out spin–orbit coupling.", "The remaining notes are on the crystal's structure and ground state.", "In our tests on oxides, the gap in r²SCAN with a U missed measured ones by 0.5 eV on average, and was about as often too wide as too narrow.", "r²SCAN+U can choose the wrong magnetic order, or give one to a crystal that really has none."], "values": {"conductivity_W_per_m_K": 4.7, "conductivity_by_axis_W_per_m_K": {"a": 5.0, "b": 5.0, "c": 4.1}, "isotopically_pure_conductivity_W_per_m_K": 4.7, "conductivity_in_100_nm_grains_W_per_m_K": 3.6, "conductivity_by_axis_within_one_100_nm_grain_W_per_m_K": {"a": 3.8, "b": 3.8, "c": 3.2}, "frequency_below_which_heat_is_carried_in_100_nm_grains_cm-1": {"50%": 84, "90%": 229}, "percent_of_heat_by_the_lowest_three_branches_in_100_nm_grains": 61, "lattice_thermal_diffusivity_mm2_per_s": 1.5, "isochoric_heat_capacity_MJ_per_m3_K": 3.06, "heat_carriers": {"median_free_path_nm": 21, "median_speed_km_per_s": 3.3, "median_lifetime_ps": 5.8, "percent_of_heat_capacity_that_carries_half_the_heat": 0.88}, "frequency_below_which_heat_is_carried_cm-1": {"50%": 72, "90%": 192}, "percent_of_heat_by_frequency_cm-1": {"0 to 50": 22, "50 to 100": 50, "100 to 150": 15, "150 to 200": 4, "200 to 250": 3, "250 to 300": 1, "300 to 350": 2, "over 350": 4}, "percent_of_heat_by_branch": {"1": 26, "2": 21, "3": 22, "4": 6, "5": 8, "6": 3, "7 to 54": 15}, "modes_that_carry_the_most_heat": [{"branch": 3, "at": "q = (1/9, 0, 0)", "equivalent_wavevectors": 6, "frequency_cm-1": 60, "speed_km_per_s": 7.0, "lifetime_ps": 14, "percent_of_heat": 8.3}, {"branch": 1, "at": "q = (1/9, 0, 1/5)", "equivalent_wavevectors": 12, "frequency_cm-1": 37, "speed_km_per_s": 3.4, "lifetime_ps": 29, "percent_of_heat": 6.7}, {"branch": 3, "at": "q = (1/9, 0, 1/5)", "equivalent_wavevectors": 12, "frequency_cm-1": 73, "speed_km_per_s": 6.5, "lifetime_ps": 6.2, "percent_of_heat": 5.3}, {"branch": 2, "at": "q = (1/9, 0, 1/5)", "equivalent_wavevectors": 12, "frequency_cm-1": 39, "speed_km_per_s": 4.0, "lifetime_ps": 14, "percent_of_heat": 4.4}, {"branch": 1, "at": "q = (1/9, 0, 0)", "equivalent_wavevectors": 6, "frequency_cm-1": 26, "speed_km_per_s": 3.1, "lifetime_ps": 30, "percent_of_heat": 3.5}, {"branch": 3, "at": "q = (0, 0, 1/5)", "equivalent_wavevectors": 2, "frequency_cm-1": 40, "speed_km_per_s": 5.7, "lifetime_ps": 28, "percent_of_heat": 3.3}, {"branch": 2, "at": "q = (1/9, 0, 0)", "equivalent_wavevectors": 6, "frequency_cm-1": 35, "speed_km_per_s": 4.2, "lifetime_ps": 11, "percent_of_heat": 2.5}, {"branch": 5, "at": "q = (1/9, 0, 2/5)", "equivalent_wavevectors": 12, "frequency_cm-1": 97, "speed_km_per_s": 5.3, "lifetime_ps": 4.0, "percent_of_heat": 1.8}], "heat_capacity_weighted_anharmonic_linewidth_percent_of_frequency": 2.8, "cubic_forces_at_classical_thermal_displacements_percent_of_harmonic": 19, "four_phonon_percent_of_heat_carrying_phonons_scattering": 6, "tunnelling_percent_of_conductivity": 11}, "structure": {"cell": {"a": 5.164, "c": 9.707}, "sites": [["Y", "2b", 0, 0, 0], ["Fe", "2c", "1/3", "2/3", 0.25], ["Te", "2d", "2/3", "1/3", 0.25], ["O", "12i", 0.0146, 0.3679, 0.6393]], "relaxed_in": "r²SCAN+U (U = 2.5 eV on Fe)", "starting_structure": "a guess, made by putting other elements into another crystal's structure, and relaxing or resizing it with learned potentials"}, "ground_state": {"method": "r²SCAN+U", "program": "dft", "energy_above_hull_meV_per_atom": 0, "magnetic_order": "antiferromagnetic"}, "notes_on_the_results": {"notes": ["The forces are those of the antiferromagnetic state that was calculated, at 0 K. Its spins then have less symmetry than the crystal, so the fit averages the force constants over their domains, and misses the harmonic forces by 0.9%. Heat that the spins carry is left out, and so is their scattering of phonons. That scattering would lower the lattice's part, above all where the spins are disordered. In our test at 300 K, MnF₂, MnO and MnTe, and NiO and Fe₂O₃ with a U, came out at 0.7 to 1.4 times their measured conductivities, but Cr₂O₃ at 3.4 times.", "The conductivity would be 6% higher without four-phonon scattering, and 1% higher in the relaxation-time approximation.", "Our own correction for the longest sound waves, which phono3py's mesh samples poorly, gives 13% of the conductivity.", "The grains' walls are taken to scatter every phonon. The conductivity in grains includes 0.51 W/(m K) of tunnelling, which was calculated again with the walls' scattering added to the modes' widths. The values by axis within one grain include tunnelling.", "Tunnelling isn't calculated again for the mean values without four-phonon scattering and with one isotope of each element, but is held at 0.51 W/(m K).", "By the fitted force constants, the lowest optical mode at Γ is 106 cm⁻¹, moving the atoms mostly perpendicular to c, with 47% of its kinetic energy on Te, 31% on O and 22% on Fe; and the lowest mode of the waves that double the cell, at M, is 61 cm⁻¹, with 48% of its kinetic energy on Y, 21% on Te, 17% on Fe and 14% on O. A mode can be low because its atoms are heavy, so these shares needn't show which atom is held most loosely.", "A separate calculation of its harmonic spectrum, by frozen waves, found no imaginary mode at its own wavevectors."]}, "run_times": {"this_property": ["Drawing of randomly displaced supercells: 3 s on 4 vCPUs (AMD EPYC).", "r²SCAN+U single point, 44 runs (spin-polarised): from 24 s (108 atoms, 3 k-points) to 90 s (180 atoms, 4 k-points) on 16 vCPUs (AMD EPYC), summing to 36 min.", "PBEsol+U single point (36 atoms, 24 k-points, spin-polarised): 29 s on 4 vCPUs (AMD EPYC).", "PBEsol+U single point (36 atoms, 90 k-points, spin-polarised): 28 s on 16 vCPUs (AMD EPYC).", "PBEsol+U relaxation (36 atoms, 24 k-points, spin-polarised, 5 steps): 22 s on 16 vCPUs (AMD EPYC).", "PBEsol+U single point with band energies, 3 runs (36 atoms, 90 k-points, spin-polarised): from 49 s (bands at 47 k-points) to 57 s (bands at 59 k-points) on 16 vCPUs (AMD EPYC), summing to 2.7 min.", "PBEsol+U DFPT permittivity and Born charges with their ground state (36 atoms, 45 k-points, further k-points of its own for the field's response, spin-polarised): 3.2 min on 16 vCPUs (AMD EPYC).", "phono3py and FourPhonon, phonon Boltzmann transport with three-phonon scattering and randomly sampled four-phonon processes, after a fit of force constants to given forces (18 atoms, 405 three-phonon q-points): 4.5 min on 16 vCPUs (AMD EPYC).", "Together these used 13 vCPU-hours."]}}